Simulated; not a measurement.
{"formula": "NaW6CCl18", "space_group": "P1", "property": "band gap", "method": {"name": "HSE06, without phonons or spin–orbit coupling", "program": "dft", "known_error": "In our one test on a magnet of a 4d or 5d metal HSE06's gap was about 2 eV wider than the measured one, and in 44 magnetic insulators of 3d metals it missed by 0.7 eV on average."}, "notes": ["The least direct gap is taken within one spin.", "Spin–orbit coupling, which is left out, may change this gap.", "An atomic sphere holds only a third to three quarters of a 4d or 5d ion's spin.", "Coordinates of k are in the reciprocal axes of the conventional cell.", "The remaining notes are on the crystal's structure and ground state.", "The magnetic orders were compared without spin–orbit coupling, which is strong on W, and can change which is lowest.", "r²SCAN+U+rVV10 can choose the wrong magnetic order, or give one to a crystal that really has none.", "With a U, an order of the d orbitals can distort a crystal far more than it really does."], "caution": "Some of these results are doubtful; see the notes after them.", "structure": {"cell": {"a": 9.098, "b": 9.11, "c": 17.438, "alpha": 89.58, "beta": 89.14, "gamma": 60.15}, "sites": [["Na", "1a", 0, 0, 0], ["Na", "1a", 0.0039, 0.9919, 0.5001], ["W", "1a", 0.1602, 0.2991, 0.8311], ["W", "1a", 0.1642, 0.2909, 0.6645], ["W", "1a", 0.2971, 0.5319, 0.6662], ["W", "1a", 0.2984, 0.5369, 0.833], ["W", "1a", 0.4591, 0.8336, 0.1638], ["W", "1a", 0.4617, 0.8353, 0.3305], ["W", "1a", 0.5377, 0.152, 0.6658], ["W", "1a", 0.5401, 0.1655, 0.8317], ["W", "1a", 0.6928, 0.4606, 0.1663], ["W", "1a", 0.7074, 0.4559, 0.3323], ["W", "1a", 0.8328, 0.7015, 0.1661], ["W", "1a", 0.8375, 0.6977, 0.3327], ["C", "1a", 0.3417, 0.3224, 0.7487], ["C", "1a", 0.6668, 0.6554, 0.2486], ["Cl", "1a", 0.039, 0.7377, 0.4034], ["Cl", "1a", 0.0385, 0.7387, 0.095], ["Cl", "1a", 0.071, 0.7347, 0.7491], ["Cl", "1a", 0.0729, 0.5124, 0.2473], ["Cl", "1a", 0.0944, 0.5268, 0.9207], ["Cl", "1a", 0.1029, 0.5208, 0.5762], ["Cl", "1a", 0.1885, 0.0667, 0.7503], ["Cl", "1a", 0.2198, 0.0408, 0.4013], ["Cl", "1a", 0.2208, 0.04, 0.0922], ["Cl", "1a", 0.2589, 0.7787, 0.904], ["Cl", "1a", 0.2585, 0.8075, 0.2495], ["Cl", "1a", 0.2627, 0.7723, 0.5948], ["Cl", "1a", 0.3712, 0.1026, 0.9188], ["Cl", "1a", 0.3762, 0.0885, 0.5773], ["Cl", "1a", 0.4103, 0.0709, 0.2467], ["Cl", "1a", 0.469, 0.6226, 0.0772], ["Cl", "1a", 0.4749, 0.6231, 0.4189], ["Cl", "1a", 0.4856, 0.5849, 0.7469], ["Cl", "1a", 0.5145, 0.4065, 0.2534], ["Cl", "1a", 0.5271, 0.3728, 0.9205], ["Cl", "1a", 0.5287, 0.3619, 0.5784], ["Cl", "1a", 0.5898, 0.9223, 0.7527], ["Cl", "1a", 0.6235, 0.8997, 0.4198], ["Cl", "1a", 0.6288, 0.8962, 0.0752], ["Cl", "1a", 0.7272, 0.221, 0.0964], ["Cl", "1a", 0.7404, 0.1844, 0.745], ["Cl", "1a", 0.7454, 0.2151, 0.4034], ["Cl", "1a", 0.7781, 0.9454, 0.5955], ["Cl", "1a", 0.7803, 0.9652, 0.9016], ["Cl", "1a", 0.8088, 0.9267, 0.2485], ["Cl", "1a", 0.8945, 0.4712, 0.0791], ["Cl", "1a", 0.901, 0.4681, 0.421], ["Cl", "1a", 0.9265, 0.2572, 0.2462], ["Cl", "1a", 0.9255, 0.4806, 0.748], ["Cl", "1a", 0.9531, 0.2639, 0.9028], ["Cl", "1a", 0.9596, 0.2557, 0.5934]], "relaxed_in": "r²SCAN+U+rVV10 (U = 3 eV on W)", "starting_structure": "a calculated one from the Materials Project"}, "values": {"band_gap_eV": 0.99, "gap_type": "between opposite spins", "valence_top_at": "zone-boundary point k = (0.5, 0.5, 0.5)", "conduction_bottom_at": "zone-boundary point k = (0.5, 0, 0)", "least_direct_gap_eV": 1.07, "least_direct_gap_at": "zone-boundary point k = (0.5, 0, 0.5)", "band_gap_with_spin_orbit_eV": null, "sizes_of_the_largest_moments_within_atomic_spheres_μB": {"W": 0.88}}, "ground_state": {"method": "r²SCAN+U+rVV10", "program": "dft", "energy_above_hull_meV_per_atom": 172, "band_gap_eV": 1.29, "band_gap_with_spin_orbit_eV": 1.24, "magnetic_order": "ferrimagnetic"}, "notes_on_the_results": {"notes": ["The valence top is in the majority spin, and the conduction bottom in the other.", "The moments change markedly in HSE06: one on W is 0.21 μB, against 0.97 μB in r²SCAN+U+rVV10.", "HSE06's run for the gap ends with other moments than the ground state's: the net moment per formula unit goes from 3.00 to 1.00 μB.", "HSE06 with spin–orbit coupling isn't set up here for magnets. The change that the coupling makes in r²SCAN+U+rVV10 would leave a gap of 0.94 eV, but what it does to this partly filled shell there needn't hold in HSE06.", "The remaining notes are on the crystal's structure and ground state.", "The crystal's relaxation began in space group P6_3/m with 52 atoms in the primitive cell, and didn't keep that symmetry.", "The lowest calculated mixture of competing phases rests on the fitted energy of W, with which that metal's compounds are usually off by 0.1 eV for each of its atoms, and seldom by over 0.3. Alloys and other metal-rich compounds of W are left out in r²SCAN+U+rVV10, and one of them might lower the mixture.", "A U works against bonds between atoms of Mo or W, and favours moments in their place. In this crystal, atoms of Mo or W have moments, and their polyhedra share edges or faces. Not all such neighbours really bond. But if these do, their moments, their couplings and the gap may be false, and a form with shorter bonds may be more stable.", "The gap in r²SCAN+U+rVV10 may be too narrow, but a U on Mo or W can also open a gap in a crystal that is really a metal."]}, "run_times": {"this_property": ["HSE06 single point with band energies, 2 runs (52 atoms, 4 k-points, bands at 5 k-points, spin-polarised): 3.3 to 4.2 min each on 32 vCPUs.", "PBEsol+U single point, 2 runs (52 atoms, 4 k-points, spin-polarised): 17 to 18 s each on 16 vCPUs (AMD EPYC).", "PBEsol+U search for the lowest filling of the orbitals (52 atoms, 4 k-points, spin-polarised, light settings): 60 s on 16 vCPUs (AMD EPYC).", "Together these used 4.4 vCPU-hours."]}}